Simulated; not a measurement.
{"fragment": "SiH2F", "formula": "SiH2F", "face": "NbSi₂(10-12)", "about": "Part of a network of reactions for the thermal atomic layer deposition of NbSi2 on itself. The slab was cut from the crystal at rev-vdW-DF2's lattice (a = 4.810, c = 6.607 Å), and is 7.6 Å thick, with its lowest 52% of atoms held and Si outermost. In rev-vdW-DF2 it had the lowest surface energy, by only 1 to 3%, of 24 endings of 6 low-index faces that aren't polar, each in its smallest cell, at chemical potentials midway between those of the film's equilibria with its two neighbouring solids. In rev-vdW-DF2's tests of this slab with Cl, CO and an adatom, a finer k-mesh than the energies' moved an energy of adsorption by up to 0.006 eV (0.5%), a wider cell (where the site was the same) by 0.01 eV (1.0%), and more held layers by 0.03 eV (2.5%), where the percentages are of those energies' mean size.", "method": "Plane-wave PAW DFT. rev-vdW-DF2 made the structures and vibrations, from starts that learned potentials proposed, and r²SCAN+rVV10, optB88-vdW and RPBE are single points on those structures. optB88-vdW is close kin to rev-vdW-DF2, so their agreement shows little, and RPBE has no dispersion, so it binds large fragments too weakly. A star marks what is adsorbed. Each fragment is alone in its cell on a clean face, where a film that grows is crowded and rough. Energies are electronic, with no zero-point energy unless they say so. The slab is Nb27Si60, with its lowest 45 atoms held, in a cell of 1.53 nm² by 22.5 Å, with a dipole correction. Its k-mesh is 2×2 shifted for structures and 3×3 shifted for energies, which are extrapolated from a Gaussian smearing of 0.2 eV. Each energy had a search for lower electronic states. rev-vdW-DF2's also tested for a magnet, and the other methods have spin only where it found one. Free molecules and solids were relaxed in rev-vdW-DF2 too, in cells and meshes of their own, and each method has one cutoff for them and the slab. Atoms count as bonded within 1.22 times the sum of their covalent radii plus 0.1 Å, and hollows of different stacking aren't told apart. Wavenumbers are with the slab held still, so by the reduced mass the stretch of a bond to one of its atoms is too low, by up to about half where that atom is much the lighter.", "search": "The learned potential PET-MAD relaxed 40 starts, which were made by docking it at random sites. It then tried 16 changes to the lowest. Another learned potential relaxed 96 more starts. DFT relaxed 5 of the proposed structures.", "known_errors": ["Against 9 binding energies of H, O and small molecules on Ru, Rh and Ir, derived from measurements, the mean absolute error was 0.33 eV (29% of the mean size) in rev-vdW-DF2, 0.49 (43%) in r²SCAN+rVV10, 0.33 (29%) in optB88-vdW and 0.29 (25%) in RPBE. In rev-vdW-DF2, all of them were too strong. RPBE's error is mostly that of NH₃ and two alkanes, which it binds too weakly or not at all. In rev-vdW-DF2, 7 differences between them of over 0.2 eV (0.61 on average) were 25% off, and 100% had the right sign. So rev-vdW-DF2 missed our pass mark (0.2 eV and 25%, with differences under 50% off and 85% right in sign). Trends between faces are barely tested. No measured case had a halogen, a precursor or a large ligand, or was on Mo or a compound.", "A random 75 early fragments were searched again, about three times as hard and from another seed. In rev-vdW-DF2 that found a state over 0.1 eV lower (3% of a mean formation energy) in 6 of them, by at most 0.8 eV. The larger ones among them had had about 50 to 65 starts on PET-MAD, where later ones have 112."], "first_starts_that_became_something_else_on_PET-MAD": {"SiH2* + F*": 3, "SiHF* + H*": 1}, "formation_energy_eV": {"reaction": "HF(g) + SiH4(g) → SiH2F* + 1.5 H2(g)", "rev-vdW-DF2": -1.99, "r²SCAN+rVV10": -2.11, "optB88-vdW": -1.99, "RPBE": -1.35, "range": "0.76 eV, 41% of their mean size (0.12 eV without RPBE)", "signs": "agree"}, "in_rev-vdW-DF2": {"bonded": "Si to 1 Nb and 1 Si; H to 1 Nb", "bonds_to_the_slab_Å": {"Si2–Si(s)": [2.33], "Si2–Nb(s)": [2.8], "H3–Nb(s)": [2.0]}, "own_bonds_Å": {"F1–Si2": 1.62, "Si2–H3": 1.59, "Si2–H4": 1.49}, "bader_charge_e": -0.27, "bader_charges_e": {"F1": -0.87, "Si2": 1.88, "H3": -0.66, "H4": -0.63}, "work_function_eV": {"clean": 4.98, "with_it": 4.95}, "d_band_centre_of_the_bonded_atoms_when_clean_eV": 0.61, "largest_move_of_a_slab_atom_Å": 0.14, "wavenumbers_cm-1": "69 95 151 229 301 493 690 762 808 1229 1550 2174", "poses_and_their_eV_above_it_on_the_structures_mesh": [["Si to 1 Nb and 1 Si; H to 1 Nb", 0.0], ["Si to 2 Nb and 1 Si; H to 1 Nb", 0.05], ["Si to 1 Nb and 1 Si; H to 1 Nb", 0.11], ["Si to 2 Nb and 1 Si; H to 1 Nb", 0.12], ["Si to 2 Nb and 2 Si; H to 1 Nb", 0.14]], "structure_Å": "F1 0.00 0.00 2.09; Si2 1.34 -0.58 1.38; H3 0.82 -1.98 0.84; H4 2.28 -0.94 2.47; Nb(s) 1.23 -1.84 -1.12; Si(s) 2.14 0.74 -0.37"}, "run_times": ["a search for a fragment's poses with the learned potential PET-MAD (91 atoms): 121 s on 16 vCPUs (AMD EPYC).", "relaxations with a learned potential, and not DFT (91 atoms): 16 s on one shared H100.", "rev-vdW-DF2 relaxation of a slab, 6 runs (87 to 91 atoms): 33 to 68 s each on 16 vCPUs (AMD EPYC).", "rev-vdW-DF2 single point on a slab, with a search for lower electronic states, 4 runs (87 to 91 atoms): 16 to 177 s each on 16 vCPUs (AMD EPYC).", "r²SCAN+rVV10 single point on a slab, with a search for lower electronic states, 2 runs (87 to 91 atoms): 126 to 128 s each on 16 vCPUs (AMD EPYC).", "optB88-vdW single point on a slab, with a search for lower electronic states, 2 runs (87 to 91 atoms): 32 to 36 s each on 16 vCPUs (AMD EPYC).", "RPBE single point on a slab, with a search for lower electronic states, 2 runs (87 to 91 atoms): 31 s each on 16 vCPUs (AMD EPYC).", "rev-vdW-DF2 force constants of an adsorbate by finite differences in the DFT code (91 atoms): 250 s on 16 vCPUs (AMD EPYC)."]}